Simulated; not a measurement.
{"formula": "ScPd", "space_group": "Pm-3m", "property": "electron–phonon coupling and superconductivity", "method": {"name": "Harmonic phonons and their coupling to the electrons by linear response in r²SCAN, without spin–orbit coupling, and then the isotropic Eliashberg equations, with an assumed μ* of 0.13, the conventional value (arXiv:cond-mat/9604124), which we take at the phonons' root mean square energy", "program": "dft", "known_error": "In our tests on 39 superconductors it gave 0.3 to 5.5 times the measured transition temperature, and typically 1.3 times, on 20 its λ was typically 1.5 times the value inferred from experiment, and a few metals that hardly superconduct, or don't, got transitions of up to 12 K."}, "notes": ["The mesh of phonons stands for a supercell 14 Å wide. The electrons' smearing of 0.4 eV, with which the phonons were calculated, can hide a weak charge-density wave.", "A transition temperature of zero means that none was found down to 0.1 K."], "caution": "The crystal's structure or ground state is in some doubt; see the notes after the results.", "values": {"electron_phonon_coupling_lambda": 0.35, "lambda_by_the_element_that_moves": {"Sc": 0.11, "Pd": 0.23}, "three_lowest_branches_share_of_lambda_percent": 69, "most_strongly_coupled_share_of_the_zone_that_gives_half_of_lambda_percent": 38, "superconducting_temperature_K": 0.0, "superconducting_temperature_at_other_mu_star_K": {"0.10": 0.18, "0.16": 0}, "superconducting_temperature_anisotropic_K": 0.0, "sommerfeld_coefficient_with_phonon_enhancement_mJ_per_K2_per_mol_of_formula_units": 3.8, "states_of_both_spins_at_fermi_level_per_eV_per_atom": 0.6, "plasma_energy_eV": 6.8, "root_mean_square_fermi_speed_1e6_m_per_s": 0.72, "coupling_weighted_logarithmic_mean_phonon_energy_meV": 11, "coupling_weighted_root_mean_square_phonon_energy_meV": 15, "lambda_times_mean_square_phonon_energy_meV2": 77, "phonon_energy_below_which_half_of_lambda_lies_meV": 8.9, "highest_phonon_energy_meV": 34}, "measured": ["Measured: Sommerfeld coefficient 1.84 mJ/(K²·mol of atoms) (CsCl type)."], "structure": {"cell": {"a": 3.294}, "sites": [["Sc", "1a", 0, 0, 0], ["Pd", "1b", 0.5, 0.5, 0.5]], "relaxed_in": "r²SCAN", "starting_structure": "a measured one from the Crystallography Open Database"}, "ground_state": {"method": "r²SCAN", "program": "dft", "energy_above_hull_meV_per_atom": 0, "magnetic_order": "none"}, "notes_on_the_results": {"notes": ["With an eighth of the points on the mesh for the Fermi surface, λ comes out 2% higher. The full mesh's density of states is within 3% of the converged one. The phonons' own mesh wasn't refined. The phonons were calculated directly at only some of the wavevectors that would double the primitive cell, so an instability there could be missed. They are only interpolated at q = (0.5, 0, 0) and q = (0.5, 0.5, 0) in the reciprocal axes of the cell that is given.", "The remaining notes are on the crystal's structure and ground state.", "Learned potentials relaxed some other structures of this formula and put them higher, and DFT didn't calculate them, so one may still be lower."]}, "run_times": {"this_property": ["r²SCAN single point (2 atoms, 256 k-points): 2 s on 4 vCPUs (AMD EPYC).", "r²SCAN relaxation, 2 runs (2 atoms): 7 s (5,488 k-points, 2 steps) and 10 s (2,916 k-points, 4 steps) on 4 vCPUs (AMD EPYC).", "r²SCAN DFPT electron–phonon coupling with its ground state, Boltzmann resistivity and Eliashberg equations (2 atoms, 1,458 k-points, 54-point q-mesh, 35,152-point fine k- and q-mesh): 17 min on 16 vCPUs (Intel Xeon).", "Together these used 4.4 vCPU-hours."]}}